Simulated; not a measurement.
{"formula": "Ca4RuO6", "space_group": "R-3c", "property": "altermagnetism and spin splitting", "method": {"name": "r²SCAN", "program": "dft", "known_error": "Its classing of a given order agreed with a second analysis for all 137 antiferromagnets in our tests, and r²SCAN overstated the largest splitting by 40% in the one metal that we set against photoemission (Yang et al., arXiv:2405.12575)."}, "notes": ["A mean splitting is over a k-mesh with points where symmetry allows no splitting, which in our tests made it typically 5% too low, and can hide most of a small one.", "The search can miss an order that alternates from cell to cell, which would be no altermagnet. In our tests on 166 altermagnets that such a search had put below all other sorts of order, a missed one cut that lead by over 25% in a quarter of them, and lay below the altermagnet in two.", "The remaining notes are on the crystal's structure and ground state.", "r²SCAN can choose the wrong magnetic order, or give one to a crystal that really has none."], "caution": "The crystal's structure or ground state is in some doubt; see the notes after the results.", "values": {"is_altermagnet": true, "largest_spin_moment_within_a_sphere_μB": 1.14, "wave_type": "g", "mean_splitting_in_the_top_1_eV_of_filled_states_eV": 0.001, "mean_splitting_in_the_bottom_1_eV_of_empty_states_eV": 0.003, "largest_splitting_in_those_filled_states_eV": 0.005, "is_clearly_below_other_sorts_of_order": true, "best_other_order_less_best_altermagnet_meV_per_magnetic_atom": 4.0}, "structure": {"cell": {"a": 9.36, "c": 11.048}, "sites": [["Ca", "6a", 0, 0, 0.25], ["Ca", "18e", 0.3591, 0, 0.25], ["Ru", "6b", 0, 0, 0], ["O", "36f", 0.0331, 0.1915, 0.397]], "relaxed_in": "r²SCAN", "starting_structure": "a calculated one from the Alexandria database"}, "ground_state": {"method": "r²SCAN", "program": "dft", "energy_above_hull_meV_per_atom": 15, "magnetic_order": "antiferromagnetic"}, "notes_on_the_results": {"notes": ["In the calculated order, spins are opposed in all of the Ru–Ru pairs at 5.52 Å and in all at 5.71 Å. The real crystal's pattern can be another.", "It is an altermagnet, of g-wave type. No translation or inversion takes one spin's atoms to the other's, but a twofold rotation does. So the two spins' bands are split, with a sign that changes across four surfaces through Γ. Of the orders that were searched, the best that isn't an altermagnet lies 4 meV per Ru higher. That compares the best order of each sort on the structure and k-points of the search's rougher runs, and so leaves out what each gains by relaxing. Some planes of its magnetic atoms lie 4.7 Å apart, and with the spins reversed in every other period across those it would be no altermagnet. With no atom moved, that order lies 7.4 meV per Ru higher. The energy that is given for the best other order counts that one too.", "The splittings leave out spin–orbit coupling, and are between each band and the same band of the other spin at its k-point. The largest splitting found in the top 1 eV of the filled states is 0.005 eV, between −0.23 and −0.22 eV from the valence top, at a point near k = (0.3, 0.4, 0.2). Bands are paired in order of energy, which understates a splitting where they cross. Here k is in the reciprocal axes of the conventional cell.", "The remaining notes are on the crystal's structure and ground state.", "Without a U, the gap in r²SCAN of a compound with moments on an open d shell can be several times too narrow.", "The ground state leaves out spin–orbit coupling, which is strong on Ru, and can change or remove the moments, and with them the order and any gap."]}, "run_times": {"this_property": ["r²SCAN single point, 2 runs (spin-polarised): 10 s (22 atoms, 80 k-points) and 22 s (44 atoms, 40 k-points) on 16 vCPUs (AMD EPYC)."]}}